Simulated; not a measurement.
{"formula": "SrCdBiF", "space_group": "P4/nmm", "property": "refractive index and optical absorption", "method": {"name": "r²SCAN with spin–orbit coupling, by independent particles, with the shift that would give HSE06's gap without the coupling, and without excitons, local fields or phonons", "program": "dft", "known_error": "In our tests it missed 15 measured gaps of compounds of Tl, Pb or Bi by 0.4 eV on average, mostly too low, and eight refractive indices were 4% too high."}, "notes": ["Each transition is smeared by 0.1 eV, which limits how well an onset is placed.", "The remaining notes are on the crystal's structure and ground state.", "The ground state's two gaps alone don't show whether spin–orbit coupling has inverted the bands.", "Without spin–orbit coupling, the gap in r²SCAN+rVV10 of a compound of Pb, Bi or Po can be far wider than the real one, as it is in PbTe and Bi₂Te₃.", "With spin–orbit coupling a gap in r²SCAN+rVV10 is usually too narrow, unless the bands are inverted, so it needn't be nearer the real one than the gap without."], "structure": {"origin_choice": 2, "cell": {"a": 4.501, "c": 9.521}, "sites": [["Sr", "2c", 0.25, 0.25, 0.3746], ["Cd", "2a", 0.75, 0.25, 0], ["Bi", "2c", 0.25, 0.25, 0.7956], ["F", "2b", 0.75, 0.25, 0.5]], "relaxed_in": "r²SCAN+rVV10", "starting_structure": "a calculated one from the Alexandria database"}, "values": {"refractive_index_at_long_wavelengths": 3.39, "electronic_permittivity": 11.5, "refractive_index_at_589_nm": 3.94, "refractive_index_at_589_nm_by_polarisation": {"across c": 4.14, "along c": 3.61}, "birefringence_at_long_wavelengths": 0.429, "birefringence_at_589_nm": 0.529, "abbe_number": null, "onset_of_direct_absorption_at_1_per_μm_eV": 0.62, "onset_above_band_gap_eV": 0.15, "onset_of_direct_absorption_at_10_per_μm_eV": 1.77, "direct_absorption_at_589_nm_per_μm": 22, "efficiency_of_an_ideal_solar_cell_0.5_μm_thick_by_direct_absorption_percent": 11.8}, "ground_state": {"method": "r²SCAN+rVV10", "program": "dft", "energy_above_hull_meV_per_atom": 12, "magnetic_order": "none"}, "notes_on_the_results": {"notes": ["Every transition is moved up by 0.11 eV, which without the coupling would make the least direct gap 1.04 eV, as in HSE06. The coupling narrows r²SCAN's least direct gap by 0.54 eV, to 0.39 eV, which the shift makes 0.50 eV. It narrows r²SCAN's band gap by 0.55 eV, and the same change turns the 1.02 eV in HSE06 into 0.47 eV.", "Some polarisation reaches 1 per μm at 0.57 eV, and at 1.22 eV all of them do, a spread of 0.65 eV. By axis, it is first reached at 0.57 eV across c and 1.22 eV along c.", "Up to 7 eV, the mean ε₂, smoothed by 0.1 eV, has peaks of 9.1 at 2.3 eV and 22 at 3.7 eV.", "Light of 589 nm lies above the direct gap, so the index there is the real part of a complex one, which we haven't tested and which can change fast with the wavelength. The mean index doesn't rise from 656 nm to 486, where it is 3.89 and 3.37, so it has no Abbe number.", "Sunlight (AM1.5G) offers 66.8 mA/cm² above the band gap of 0.47 eV, of which a film 500 nm thick on a mirror, with no reflection at its front, absorbs 60.3. With only the radiative loss of a perfect absorber with that gap, a film's efficiency would be 11.8%.", "Without the coupling, by the same functional and shift, absorption would reach 1 per μm at 1.10 eV, which is 0.08 eV above its band gap of 1.02 eV; the spread between polarisations would be 0.94 eV; at 589 nm the absorption would be 9.5 per μm and the index 4.30; a film's efficiency would be 28.9%."]}, "run_times": {"this_property": ["r²SCAN single point, 2 runs (8 atoms): 10 s (192 k-points) and 12 s (75 k-points) on 4 vCPUs (Intel Xeon).", "r²SCAN single point with band energies, 6 runs (8 atoms, 128 k-points): from 13 s (bands at 6 k-points) to 24 s (bands at 73 k-points) on 4 vCPUs (Intel Xeon), summing to 97 s.", "HSE06 single point with band energies (8 atoms, 72 k-points, bands at 2 k-points): 29 s on 16 vCPUs (Intel Xeon).", "r²SCAN+SOC single point with band energies (8 atoms, 72 k-points, with a search for the band edges over many further k-points): 10 s on 16 vCPUs (Intel Xeon).", "r²SCAN+SOC ground state and band symmetries (8 atoms, 144 k-points): 61 s on 16 vCPUs (Intel Xeon).", "r²SCAN+SOC single point with independent-particle optics (8 atoms, 128 k-points, 8,192-point k-mesh for the optics, 196 bands): 15 min on 16 vCPUs (Intel Xeon).", "r²SCAN single point with independent-particle optics (8 atoms, 128 k-points, 8,192-point k-mesh for the optics, 98 bands): 67 s on 16 vCPUs (Intel Xeon).", "r²SCAN single point with independent-particle optics (8 atoms, 192 k-points, 48-point k-mesh for the optics, 98 bands, k·p interpolation between the k-points): 72 s on 4 vCPUs (Intel Xeon).", "Together these used 5.1 vCPU-hours."]}}